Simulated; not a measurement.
{"formula": "K3BAs2", "space_group": "C2/c", "property": "infrared spectrum", "method": {"name": "r²SCAN+rVV10, from the harmonic vibrations at Γ and the Born charges, with the response to a field in r²SCAN", "program": "dft", "known_error": "In our tests of r²SCAN on 200 measured infrared and Raman lines of 41 crystals, half of the frequencies were within 1.6% and nine in ten within 7%, soft ones worst, but no intensity was compared with a measurement."}, "notes": ["By symmetry, the optical modes are 8Ag + 10Bg, seen in Raman spectra alone; and 7Au + 8Bu, seen in infrared spectra alone.", "Only a few kinds of bond are examined in naming a mode's motion, so it may also stretch others.", "The lines are at their harmonic, transverse frequencies. Stability away from Γ wasn't calculated. Intensities are areas, averaged over directions and for a mole of the formula as it's written. A relative one has the largest as 100, and is null where symmetry forbids the line. Brackets give the direction of the field that is absorbed. Only the main shares of the kinetic energy are given.", "The remaining notes are on the crystal's structure and ground state.", "The gap in r²SCAN+rVV10 is typically 20 to 30% too narrow, by our tests."], "structure": {"cell": {"a": 9.483, "b": 8.987, "c": 9.194, "beta": 111.88}, "sites": [["K", "4e", 0, 0.1475, 0.25], ["K", "8f", 0.2025, 0.4467, 0.982], ["B", "4e", 0, 0.7838, 0.25], ["As", "8f", 0.1324, 0.2214, 0.6424]], "relaxed_in": "r²SCAN+rVV10", "starting_structure": "a calculated one from the Materials Project"}, "values": {"infrared_active_lines": 15, "strongest_line_cm-1": 996, "its_intensity_km_per_mol": 1413, "total_intensity_km_per_mol": 1955, "highest_polar_longitudinal_frequency_cm-1": 1029, "lines": [{"frequency_cm-1": 56, "symmetry": "Ag", "relative_intensity": null, "raman_active": true, "kinetic_energy": "As 77%, K 22%", "motion": "turns BAs₂ groups"}, {"frequency_cm-1": 62, "symmetry": "Bg", "relative_intensity": null, "raman_active": true, "kinetic_energy": "As 62%, K 35%", "motion": "shifts BAs₂ groups"}, {"frequency_cm-1": 62, "symmetry": "Bu (⊥ b)", "relative_intensity": 0, "raman_active": false, "kinetic_energy": "As 91%", "motion": "turns BAs₂ groups"}, {"frequency_cm-1": 67, "symmetry": "Bg", "relative_intensity": null, "raman_active": true, "kinetic_energy": "As 89%", "motion": "turns BAs₂ groups"}, {"frequency_cm-1": 70, "symmetry": "Au (∥ b)", "relative_intensity": 0, "raman_active": false, "kinetic_energy": "K 75%, As 25%"}, {"frequency_cm-1": 73, "symmetry": "Bu (⊥ b)", "relative_intensity": 4, "raman_active": false, "kinetic_energy": "K 81%, As 18%"}, {"frequency_cm-1": 74, "symmetry": "Ag", "relative_intensity": null, "raman_active": true, "kinetic_energy": "As 86%", "motion": "shifts BAs₂ groups"}, {"frequency_cm-1": 77, "symmetry": "Au (∥ b)", "relative_intensity": 0, "raman_active": false, "kinetic_energy": "As 70%, K 30%", "motion": "turns BAs₂ groups"}, {"frequency_cm-1": 80, "symmetry": "Ag", "relative_intensity": null, "raman_active": true, "kinetic_energy": "K 86%"}, {"frequency_cm-1": 83, "symmetry": "Bg", "relative_intensity": null, "raman_active": true, "kinetic_energy": "As 50%, K 47%"}, {"frequency_cm-1": 89, "symmetry": "Ag", "relative_intensity": null, "raman_active": true, "kinetic_energy": "K 93%"}, {"frequency_cm-1": 90, "symmetry": "Bg", "relative_intensity": null, "raman_active": true, "kinetic_energy": "K 57%, As 41%"}, {"frequency_cm-1": 96, "symmetry": "Bu (⊥ b)", "relative_intensity": 3, "raman_active": false, "kinetic_energy": "K 92%"}, {"frequency_cm-1": 96, "symmetry": "Au (∥ b)", "relative_intensity": 4, "raman_active": false, "kinetic_energy": "K 73%, As 27%"}, {"frequency_cm-1": 96, "symmetry": "Bg", "relative_intensity": null, "raman_active": true, "kinetic_energy": "K 97%"}, {"frequency_cm-1": 108, "symmetry": "Bu (⊥ b)", "relative_intensity": 4, "raman_active": false, "kinetic_energy": "K 70%, As 29%"}, {"frequency_cm-1": 113, "symmetry": "Bg", "relative_intensity": null, "raman_active": true, "kinetic_energy": "K 84%, As 16%"}, {"frequency_cm-1": 117, "symmetry": "Ag", "relative_intensity": null, "raman_active": true, "kinetic_energy": "K 91%"}, {"frequency_cm-1": 117, "symmetry": "Bg", "relative_intensity": null, "raman_active": true, "kinetic_energy": "K 76%, As 24%"}, {"frequency_cm-1": 120, "symmetry": "Au (∥ b)", "relative_intensity": 2, "raman_active": false, "kinetic_energy": "K 88%"}, {"frequency_cm-1": 123, "symmetry": "Bu (⊥ b)", "relative_intensity": 7, "raman_active": false, "kinetic_energy": "K 66%, As 33%"}, {"frequency_cm-1": 136, "symmetry": "Ag", "relative_intensity": null, "raman_active": true, "kinetic_energy": "K 92%"}, {"frequency_cm-1": 137, "symmetry": "Bu (⊥ b)", "relative_intensity": 0, "raman_active": false, "kinetic_energy": "K 94%"}, {"frequency_cm-1": 145, "symmetry": "Au (∥ b)", "relative_intensity": 2, "raman_active": false, "kinetic_energy": "K 90%"}, {"frequency_cm-1": 148, "symmetry": "Bg", "relative_intensity": null, "raman_active": true, "kinetic_energy": "K 93%"}, {"frequency_cm-1": 297, "symmetry": "Au (∥ b)", "relative_intensity": 0, "raman_active": false, "kinetic_energy": "As 98%", "motion": "stretches B–As symmetrically"}, {"frequency_cm-1": 298, "symmetry": "Ag", "relative_intensity": null, "raman_active": true, "kinetic_energy": "As 97%", "motion": "stretches B–As symmetrically"}, {"frequency_cm-1": 347, "symmetry": "Ag", "relative_intensity": null, "raman_active": true, "kinetic_energy": "B 92%", "motion": "bends BAs₂ groups"}, {"frequency_cm-1": 351, "symmetry": "Au (∥ b)", "relative_intensity": 6, "raman_active": false, "kinetic_energy": "B 94%", "motion": "bends BAs₂ groups"}, {"frequency_cm-1": 354, "symmetry": "Bg", "relative_intensity": null, "raman_active": true, "kinetic_energy": "B 96%", "motion": "bends BAs₂ groups"}, {"frequency_cm-1": 359, "symmetry": "Bu (⊥ b)", "relative_intensity": 5, "raman_active": false, "kinetic_energy": "B 95%", "motion": "bends BAs₂ groups"}, {"frequency_cm-1": 996, "symmetry": "Bu (⊥ b)", "relative_intensity": 100, "raman_active": false, "kinetic_energy": "B 93%", "motion": "stretches B–As antisymmetrically"}, {"frequency_cm-1": 1000, "symmetry": "Bg", "relative_intensity": null, "raman_active": true, "kinetic_energy": "B 93%", "motion": "stretches B–As antisymmetrically"}]}, "ground_state": {"method": "r²SCAN+rVV10", "program": "dft", "energy_above_hull_meV_per_atom": 0, "magnetic_order": "none"}, "notes_on_the_results": {"notes": ["The Born charges, as means over directions and each element's atoms, are 1.06 for K, 0.58 for B and −1.89 for As. A line's dipole needn't follow from the mean Born charges, since their principal values run from 0.85 to 1.35 for K, from −0.96 to 3.61 for B and from −3.35 to −1.13 for As."]}, "run_times": {"this_property": ["r²SCAN+rVV10 finite-difference Γ-point phonons with their ground state (12 atoms, 45 k-points): 76 s on 16 vCPUs (AMD EPYC).", "r²SCAN DFPT permittivity and Born charges with their ground state (12 atoms, 45 k-points, further k-points of its own for the field's response): 22 s on 16 vCPUs (AMD EPYC).", "Together these used 26 vCPU-minutes."]}}